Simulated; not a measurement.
{"formula": "SrTiO3", "space_group": "Pm-3m", "property": "the electronic and static permittivities, Born charges and optical vibrations at Γ", "method": {"name": "the dielectric response, starting from the crystal as relaxed in r²SCAN0", "program": "our DFT code", "run_in": "r²SCAN0", "as_run": ["Our DFT code calculated the response to a field and the vibrations at Γ by perturbation theory in r²SCAN0, for the relaxed crystal."], "by_quantity": ["birefringence: r²SCAN0, of the electrons alone, at long wavelengths; in size", "refractive index: r²SCAN0, of the electrons alone, at long wavelengths"], "in_general": "Perturbation theory gives the electronic permittivity and, except in most magnets, the Born charges. Where it can't take the ground state's functional, another stands in. Harmonic vibrations give the ions' part. Against measurements, r²SCAN's electronic permittivity was typically 5% off (HSE06's 2%), at worst 31% high or 66% low, and the top frequency 3%. Across 120 crystals, r²SCAN's static permittivity was typically 4% off below 20, and 21% above. Our DFT code gives the electrons' response and force constants. A repeat uses VASP. Our own scripts take slopes where runs give only forces or Berry phases, impose symmetry and sum rules, find the modes, and apply Gonze and Lee's formulas."}, "notes": ["Our DFT code calculated the response to a field and the vibrations at Γ by perturbation theory in r²SCAN0, for the relaxed crystal."], "caution": "Some of these results are doubtful; see the notes after them.", "values": {"electronic_permittivity": 4.76, "static_permittivity": null, "refractive_index": 2.183, "birefringence": 0, "lowest_optical_vibration_at_Γ_in_cm⁻¹": -61, "highest_vibration_at_Γ_without_the_longitudinal_shift_in_cm⁻¹": 552, "highest_vibration_at_Γ_with_the_longitudinal_shift_in_cm⁻¹": 807}, "structure": {"cell": {"a": 3.881}, "sites": [["Sr", "1a", 0, 0, 0], ["Ti", "1b", 0.5, 0.5, 0.5], ["O", "3c", 0, 0.5, 0.5]], "relaxed_in": "r²SCAN0", "starting_structure": "a measured one from the Crystallography Open Database"}, "notes_on_the_results": {"notes": ["Electronic permittivity ε∞, with the ions held: 4.76. Well below the gap and above the vibrations, the mean gives a refractive index of 2.183.", "Born charges in e, as means over directions: Sr +2.50, Ti +6.79, O −3.10 (principal values −5.42, −1.93 and −1.93).", "The static permittivity is too unsure to count as a result. A vibration at Γ is imaginary, at 61i cm⁻¹, so in r²SCAN0 the crystal would distort, unless zero-point motion or heat holds it. The ions' response holds only at a minimum. Moving the atoms along the vibration at 61i cm⁻¹ would lower the space group to P4mm, R3m or Amm2, or further, depending on how its components are combined. From the electrons and the real vibrations alone, the static permittivity would be 6.93.", "Optical vibrations at Γ, without the longitudinal shift, in cm⁻¹: 61i* (×3), 171* (×3), 268 (×3), 552* (×3). Those marked * are infrared-active. The lowest one's kinetic energy is 68% O and 28% Ti, and the highest one's 99% O. With the field that a long polar wave brings, the highest frequency in any direction is 807 cm⁻¹, and that vibration's kinetic energy is 78% O and 21% Ti."], "on_the_method": {"caveats": ["The static permittivity is too unsure to count as a result. A vibration at Γ is imaginary, at 61i cm⁻¹, so in r²SCAN0 the crystal would distort, unless zero-point motion or heat holds it."]}}, "run_times": {"this_calculation": ["Our DFT code, r²SCAN0 DFPT Γ-point phonons with their ground state (5 atoms, 256 k-points): 4.7 min on 16 vCPUs (Intel Xeon).", "Our DFT code, r²SCAN0 single point (5 atoms, 5×5×5 k-mesh): 6 s on 16 vCPUs (Intel Xeon).", "Our DFT code, r²SCAN0 DFPT permittivity and Born charges with their ground state, 2 runs (5 atoms): 29 s (250 k-points) and 47 s (5×5×5 k-mesh) on 16 vCPUs (Intel Xeon).", "Together these used 97 vCPU-minutes."]}}